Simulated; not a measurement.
{"formula": "SrMg2Bi2", "space_group": "P-3m1", "property": "band gap", "method": {"name": "HSE06, without phonons or spin–orbit coupling, but for the values that name the coupling", "program": "dft", "known_error": "In our tests on 56 compounds of Tl, Pb or Bi, HSE06 without spin–orbit coupling missed the measured gap by 0.5 eV on average, and was usually too wide."}, "notes": ["The change that spin–orbit coupling makes to the gap is from HSE06 made self-consistent with it.", "The gap with the coupling is the one to compare with measurement.", "In our tests on 16 gaps under 4 eV, HSE06 with the coupling was 0.2 eV narrower than measured on average, and it can be 1 eV narrower in an ionic crystal.", "The remaining notes are on the crystal's structure and ground state.", "The ground state's two gaps alone don't show whether spin–orbit coupling has inverted the bands."], "caution": "Some of these results are doubtful; see the notes after them.", "structure": {"cell": {"a": 4.798, "c": 7.936}, "sites": [["Sr", "1a", 0, 0, 0], ["Mg", "2d", "1/3", "2/3", 0.3743], ["Bi", "2d", "1/3", "2/3", 0.7467]], "relaxed_in": "r²SCAN+rVV10", "starting_structure": "a calculated one from the Materials Project"}, "values": {"band_gap_eV": 1.13, "gap_type": "direct", "valence_top_at": "Γ", "conduction_bottom_at": "Γ", "least_direct_gap_eV": 1.13, "band_gap_with_spin_orbit_eV": 0.48, "least_direct_gap_with_spin_orbit_eV": 0.48}, "ground_state": {"method": "r²SCAN+rVV10", "program": "dft", "energy_above_hull_meV_per_atom": 0, "band_gap_eV": 1.13, "band_gap_with_spin_orbit_eV": 0.56, "magnetic_order": "none"}, "notes_on_the_results": {"notes": ["In so narrow a gap the coupling may have inverted the bands, which this calculation doesn't check."]}, "run_times": {"this_property": ["HSE06 single point with band energies (5 atoms, 144 k-points, bands at 1 k-point): 35 s on 16 vCPUs (Intel Xeon).", "HSE06+SOC single point (5 atoms, 144 k-points): 95 s on 16 vCPUs (AMD EPYC).", "Together these used 35 vCPU-minutes."]}}